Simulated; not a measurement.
{"formula": "K2TlCeSe4", "space_group": "P2/m", "property": "orbital make-up of the electronic states", "method": {"name": "r²SCAN+rVV10, with Löwdin's projections of the states", "program": "our DFT code", "known_error": "In our tests on 61 crystals, our DFT code and VASP agreed within 0.05 eV on a centre and 1 point on a share nine times in ten, but another choice of orbitals often changes a share by 10 to 60% of itself, and typically moves a centre by 0.1 eV, or by 0.3 for an early metal's d and 0.7 for a metal's p."}, "notes": ["Our DFT code projects the states on free atoms' orbitals, made orthogonal by Löwdin's method, and our own script averages over energy, so counts and shares are approximate.", "A shell's centre is the mean energy of the middle 80% of its filled states, over all its element's atoms, and its marks are the means around their 10% and 90% points. Its count includes its share of the bonds, so a formally empty shell has one too.", "Energies are from the Fermi level, and states are counted down to −12 eV, or −17 for K 3p, Tl 6s, Tl 6p, Ce 5d and Se 4p. A shell may have gaps between its marks, so its centre is a mean and needn't be a level. Weight in a distant band can pull a mark far out, and the centre too.", "Densities of states are of both spins, and are converged to about 5%, except beside narrow peaks and in dips. Those at the Fermi level are averaged over about 0.1 eV, so beside a steep edge they take in its tail.", "The empty d shell of K isn't projected on, though those of Ca, Sr and Ba are. So the other atoms' figures take in part of that weight, and can read up to about a fifth higher than they would beside one of those three.", "The rest of the states lies in shells that aren't named, such as most elements' outer s, or in no orbital, as between the atoms. Most metals' empty p shells aren't projected on, so their neighbours' counts and shares take in part of that weight.", "The d shell of Ce is wide enough to take in part of the neighbours' states, so its weight in the filled states and at the Fermi level can be too high.", "These states are calculated without spin–orbit coupling, which would split Ce 4f, Se 4p and Tl 6p.", "The remaining notes are on the crystal's structure and ground state.", "r²SCAN leaves the 4f electron of trivalent Ce at the Fermi level, which can make an insulator a metal. A partly filled 4f shell has several states in r²SCAN, and a calculation can end in one that is up to 0.1 eV per atom above the lowest.", "r²SCAN+rVV10 can give a metal moments that are too large, or that the real one lacks, and can choose the wrong order."], "caution": "The crystal's structure or ground state is in some doubt; see the notes after the results.", "values": {"filled_shells": {"K 3p": {"electrons_per_atom": 6.0, "centre_eV": -13.95, "lower_mark_eV": -14.1, "upper_mark_eV": -13.7}, "Tl 6s": {"electrons_per_atom": 1.3, "centre_eV": -6.13, "lower_mark_eV": -8.7, "upper_mark_eV": -3.2}, "Tl 6p": {"electrons_per_atom": 1.4, "centre_eV": null, "lower_mark_eV": null, "upper_mark_eV": -2.2}, "Ce 5d": {"electrons_per_atom": 1.9, "centre_eV": null, "lower_mark_eV": null, "upper_mark_eV": -1.7}, "Ce 4f": {"electrons_per_atom": 1.1, "centre_eV": -0.54, "lower_mark_eV": -1.8, "upper_mark_eV": 0.0}, "Se 4p": {"electrons_per_atom": 4.7, "centre_eV": -2.15, "lower_mark_eV": -3.7, "upper_mark_eV": -1.3}}, "states_at_the_fermi_level_per_eV_per_atom": 0.77, "mean_states_per_eV_per_atom_in_ranges_from_the_fermi_level": {"−1.5 to 0 eV": 0.51, "−0.3 to 0 eV": 0.39, "0 to 0.3 eV": 0.39, "0 to 1.5 eV": 0.7}, "shares_at_the_fermi_level_percent": {"Ce 4f": 79, "Se 4p": 10, "Tl 6s": 7, "Ce 5d": 3, "the rest": 2}, "states_at_the_fermi_level_per_eV_per_atom_of_its_element": {"Tl 6s": 0.43, "Tl 6p": 0.01, "Ce 5d": 0.16, "Ce 4f": 4.87, "Se 4p": 0.16}}, "structure": {"cell": {"a": 7.395, "b": 4.244, "c": 8.037, "beta": 108.67}, "sites": [["K", "1a", 0, 0, 0], ["K", "1e", 0.5, 0.5, 0], ["Tl", "1f", 0, 0.5, 0.5], ["Ce", "1g", 0.5, 0, 0.5], ["Se", "2m", 0.2328, 0, 0.7079], ["Se", "2n", 0.2685, 0.5, 0.2834]], "relaxed_in": "r²SCAN+rVV10", "starting_structure": "a calculated one from the Alexandria database"}, "ground_state": {"method": "r²SCAN+rVV10", "program": "our DFT code", "energy_above_hull_meV_per_atom": 61, "magnetic_order": "ferromagnetic", "kind_of_order_is_decided_in_this_method": false}, "notes_on_the_results": {"notes": ["Part of Tl 6p lies far down, among the s bands, which pull its lower mark down to −12.7 eV, and can pull its centre too, which comes out at −5.10 eV, so neither is given as a value.", "Part of Ce 5d lies far down, among the s bands, which pull its lower mark down to −11.8 eV, and can pull its centre too, which comes out at −3.46 eV, so neither is given as a value.", "Within 1.5 eV of the Fermi level the density of states, per eV and atom and averaged over about 0.1 eV, is highest (3.40) at the upper end of that range. Unaveraged, it is under 0.002, as in a gap or a very light band, from about −0.97 to −0.47 eV.", "The remaining notes are on the crystal's structure and ground state.", "The magnetic order is undecided, since the lowest states are too close to rank with confidence."]}, "run_times": {"this_property": ["Our DFT code, r²SCAN+rVV10 single point with density of states (8 atoms, 225 k-points, 1,440-point k-mesh for the density of states, spin-polarised): 2.7 min on 16 vCPUs (Intel Xeon)."]}}